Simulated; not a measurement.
{"formula": "Fr3(B12H12)At", "space_group": "R-3m", "property": "band gap", "method": {"name": "HSE06, without phonons or spin–orbit coupling, but for the values that name the coupling", "program": "dft", "known_error": "We have no test against measurement on compounds of At, and in our tests on ten ionic halides to which it gave 4 to 6 eV, HSE06 was 1.1 to 2.6 eV narrower than the measured band gap."}, "notes": ["The change that spin–orbit coupling makes to the gap is from HSE06 made self-consistent with it.", "The remaining notes are on the crystal's structure and ground state.", "Nearly all the compounds of At and Fr from which the hull is built are copies of like elements' compounds, so a missing competing phase is likelier than usual.", "Spin–orbit coupling, left out unless a result names it, is strong in At. In our r²SCAN tests it raised four astatides' formation energies by 0.2 eV per At atom, lowered KAtF₄'s by as much, and narrowed the astatides' gaps by up to 0.9 eV."], "structure": {"cell": {"a": 11.024, "c": 12.233}, "sites": [["Fr", "9d", 0.5, 0, 0.5], ["B", "18h", 0.0538, 0.9462, 0.3901], ["B", "18h", 0.087, 0.913, 0.526], ["H", "18h", 0.0922, 0.9078, 0.3125], ["H", "18h", 0.1488, 0.8512, 0.5449], ["At", "3a", 0, 0, 0]], "relaxed_in": "r²SCAN", "starting_structure": "a guess, made by putting other elements into another crystal's structure, with its cell estimated from like compounds, by learned potentials and a fit to DFT's volumes"}, "values": {"band_gap_eV": 4.75, "gap_type": "direct", "valence_top_at": "Γ", "conduction_bottom_at": "Γ", "least_direct_gap_eV": 4.75, "band_gap_with_spin_orbit_eV": 3.99, "least_direct_gap_with_spin_orbit_eV": 3.99}, "ground_state": {"method": "r²SCAN", "program": "dft", "energy_above_hull_meV_per_atom": 4, "band_gap_eV": 4.29, "band_gap_with_spin_orbit_eV": 3.58, "magnetic_order": "none"}, "run_times": {"this_property": ["HSE06 single point with band energies (28 atoms, 3×3×3 k-mesh, bands at 2 k-points): 30 s on 32 vCPUs (Intel Xeon).", "HSE06 single point (28 atoms, 3×3×3 k-mesh): 39 s on 16 vCPUs (Intel Xeon).", "HSE06+SOC single point (28 atoms, 3×3×3 k-mesh): 42 min on 32 vCPUs (Intel Xeon).", "Together these used 23 vCPU-hours."]}}